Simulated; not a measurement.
{"formula": "NdSmO2Cl2", "space_group": "P4mm", "property": "band gap", "method": {"name": "HSE06, without phonons or spin–orbit coupling", "program": "our DFT code"}, "notes": ["Real 4f levels can lie within the gap, and absorb light below it.", "The remaining notes are on the crystal's structure and ground state.", "Nd and Sm are calculated as trivalent, with their 4f electrons held in the core, so those moments and levels are left out. Their PAW files are pslibrary's, regenerated with an added f projector that was set by agreement with VASP.", "Sm's empty 4f level may really lie below the conduction band, and narrow the gap."], "structure": {"cell": {"a": 4.018, "c": 6.775}, "sites": [["Nd", "1a", 0, 0, 0], ["Sm", "1b", 0.5, 0.5, 0.3457], ["O", "2c", 0.5, 0, 0.1775], ["Cl", "1a", 0, 0, 0.5451], ["Cl", "1b", 0.5, 0.5, 0.8019]], "relaxed_in": "r²SCAN", "starting_structure": "a calculated one from the Open Quantum Materials Database"}, "values": {"band_gap_eV": 6.12, "gap_type": "direct", "valence_top_at": "Γ", "conduction_bottom_at": "Γ", "least_direct_gap_eV": 6.12}, "ground_state": {"method": "r²SCAN", "program": "our DFT code", "energy_above_hull_meV_per_atom": 2, "band_gap_eV": 5.25, "magnetic_order_without_4f_moments": "none"}, "notes_on_the_results": {"on_the_method": {"known_error": "In our tests on 19 crystals other than halides to which it gave over 6 eV, HSE06 missed the measured gap, mostly an edge of absorption, by 0.65 eV on average, and was usually too narrow."}}, "run_times": {"this_property": ["Our DFT code, HSE06 single point with band energies (6 atoms, 75 k-points, bands at 7 k-points): 38 s on 16 vCPUs (Intel Xeon)."]}}